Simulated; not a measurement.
{"formula": "TbFeC2", "space_group": "Amm2", "property": "magnetic moments under pressure", "method": {"name": "r²SCAN, from cells of slightly less and more volume with the shape and atoms relaxed, at 0 K", "program": "our DFT code", "known_error": "In our tests of r²SCAN on three strongly magnetic metals, the net moment's fall with pressure was within 12% of the measured one in two of them, but three times too small in YFe₂, and in 29 crystals whose d ln m/d ln V was 1 or more, another meta-GGA found no magnetic order in half, and typically differed by a factor of two in the rest; none of those tests used our PAW files with 4f in the core."}, "notes": ["The remaining notes are on the crystal's structure and ground state.", "Tb is calculated as trivalent, with its 4f electrons held in the core, so their moment and levels are left out. Its PAW file is pslibrary's, regenerated with an added f projector that was set by agreement with VASP.", "r²SCAN puts the magnetic metals Cr, Fe and Co too low in energy beside many of their compounds, so one that has been made can seem unstable, most of all where that element is among its competing phases.", "r²SCAN can give a metal moments that are too large, or that the real one lacks, and can choose the wrong order."], "caution": "The crystal's structure or ground state is in some doubt; see the notes after the results.", "values": {"log_moment_slope_with_log_volume": 1.37, "hydrostatic_bulk_modulus_GPa": 149}, "structure": {"cell": {"a": 3.759, "b": 4.521, "c": 5.895}, "sites": [["Tb", "2a", 0, 0, 0], ["Fe", "2b", 0.5, 0, 0.4066], ["C", "4e", 0.5, 0.1561, 0.7166]], "relaxed_in": "r²SCAN", "starting_structure": "a calculated one from the Materials Project"}, "ground_state": {"method": "r²SCAN", "program": "our DFT code", "energy_above_hull_meV_per_atom": 15, "magnetic_order_without_4f_moments": "antiferromagnetic"}, "notes_on_the_results": {"notes": ["With 2% less and more volume (steps of 0.02 in ln V), and the shape and atoms relaxed, in the same magnetic order, the pressure changes by +3.10 and −2.84 GPa, which is a bulk modulus of 149 GPa. Each 1% of volume changes a by 0.52%, b by 0.23% and c by 0.25%.", "The integral of the spin density's size, which is 0.59 μB per atom, changes by −2.78% when squeezed and by +2.70% when stretched, so d ln m/d ln V is 1.37.", "The remaining notes are on the crystal's structure and ground state.", "In its magnetic order, a distortion shifts atoms by up to 0.03 Å, which is averaged out in the structure that is given."]}, "run_times": {"this_property": ["Our DFT code, r²SCAN relaxation in a fixed cell, 6 runs (16 atoms, 504 k-points, spin-polarised): from 43 s (1 step) to 2.5 min (6 steps) on 16 vCPUs (AMD EPYC), summing to 9.4 min."]}}